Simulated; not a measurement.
{"film": "MoSi2", "face": "tetragonal MoSi₂(110)", "precursor": "Mo(C6H6)2", "co_reactants": ["SiCl4", "H2"], "abbreviations": {"C6H6": "benzene, C6H6"}, "about": "A calculated cycle of thermal atomic layer deposition (ALD), in growth on one face of the film itself, so it says nothing of nucleation on another material. Its values are calculated, and use a measurement only where they say so. The precursor and the process may never have been tried, and volatility wasn't calculated. * marks an adsorbed species, (g) a gas and (s) a solid. Formulas show which atoms are joined, and no multiple bonds.", "caveat": "In rev-vdW-DF2's tests of this slab with Cl, CO and an adatom, a finer k-mesh than the energies' moved an energy of adsorption by up to 0.005 eV (0.2%), a wider cell (where the site was the same) by 0.007 eV (0.3%), and more held layers by 0.04 eV (2.1%), where the percentages are of those energies' mean size. The film is taken to be this form of the crystal, though it may grow in another, or be amorphous.", "series": ["Thermal ALD on tetragonal MoSi₂(110) with SiCl4 and then H2, in which the metal's precursor changes", "Thermal ALD on tetragonal MoSi₂(110) from Mo(C6H6)2, in which the co-reactant changes", "Thermal ALD from Mo(C6H6)2 and SiCl4 and then H2, in which the film or its face changes"], "conditions": "Mo(C6H6)2 at 10 Pa for 2 s, then SiCl4 at 100 Pa for 10 s, then H2 at 100 Pa for 10 s, each followed by 5 s in vacuum.", "method": {"slab": "The slab was cut from the crystal at rev-vdW-DF2's lattice (a = 3.215, c = 7.867 Å), and is 6.8 Å thick, with its lowest 50% of atoms held and Mo and Si outermost. In rev-vdW-DF2 its surface energy is 8% above that of the lowest face that was tried, (112), at chemical potentials midway between those of the film's equilibria with its two neighbouring solids.", "dft": "Plane-wave PAW DFT in our DFT code. Each adsorbed fragment and each step was calculated alone on a slab about 11 to 14 Å wide. Learned potentials proposed poses and paths, and rev-vdW-DF2 gave the structures and the adsorbates' harmonic vibrations. r²SCAN+rVV10, optB88-vdW and RPBE are single points on those. optB88-vdW is close kin to rev-vdW-DF2, so their agreement shows little. RPBE has no dispersion, and can leave a molecule unbound on those structures, which acts as a false barrier to its landing, so its kinetics means little for bulky precursors.", "network": "The steps were listed by rule: the loss of each ligand, the scissions of small fragments, chosen transfers of H and of ligands, and the ways to volatile products. A step outside that list may be faster. A metal complex or silane that any of our cycles doses is taken only in the pose in which it lands, even where a step makes it on the face. Some have a form that is lower by 0.2 to about 2 eV, so such a step can be far too slow. A larger ligand breaks down only by the one or two routes that a rough search with the learned potential PET-MAD found easiest, and takes H in one order. That choice matters: for one Ru precursor, adding other cycles' carbon fragments cut the growth 7 to 600 times, and the precursor's own deposition thousands of times.", "rates": "Harmonic transition-state theory, on the adsorbates' own modes less a saddle's lowest, with those under 50 cm⁻¹ raised to that, and ideal gases with their full entropy. There's no tunnelling, and equivalent paths count once. Diffusion and a molecule's landing in its adsorbed state are assumed to have no barrier. An atom joins or leaves a solid, with no barrier, as a bare adatom. On a flat face a lone one usually lies well above the solid, so the last ligand may leave more easily at a real step or island. A metal atom can also do so with one of the face's O, as at a kink, and in a further run with one halogen. Either can give etching, which may or may not be real. Where DFT's layers of a compound film's own elements, or of Al or Zn, gather into islands, atoms also pass straight between those and the solids, which can speed etching as well as growth, though a step's values are a lone adatom's. Other atoms first have to leave theirs.", "simulation": "Our own mean-field rate equations, with 15 sites a nm² and nothing fitted to measurements, ran from the clean face for up to 100 cycles. Residues can go on building up for thousands, so even a growth that isn't marked as still changing may later fall, or stop. By-products never return, one with a metal, Si or B but no C or H leaves no faster than its vapour pressure in that functional allows (where it isn't also a reactant, and the calculated solids and 100 Pa of O2 can make it up; RPBE's is often many powers of ten above the others', and can give false etching), and the face keeps its structure. In a cycle, residues stay on top and block the face, and a solid that their chemical potentials favour is only noted. The precursor was also run by itself, on the steps that all its cycles on this face share, and once more with its metal's carbides, nitrides, oxides and phosphides free to grow and one atomic layer of the film within reach. Any carbon of its own can also become graphite, with no barrier, in a third such run, and in no other. In those three its own O, and its N except on a nitride, are crowded as its other fragments are. No other solid has a surface of its own, so the model can miss the growth of an oxide that ends a real window. The cycles ended sooner only where they repeated exactly, or were very slow to integrate. Any others are marked as still changing if their deposit varied by over 5% plus 0.005 atoms a nm² in the last 30, unless they swing. A swing's mean can depend on the time steps. The metal and each calculated compound of the film's two elements can grow, with no barrier to nucleation or to mixing, though a bare metal atom reaches a compound only through its pure solid, and one atomic layer of the earlier film can react in each cycle, or in the whole of a reactant's run by itself. Many windows rest on that depth. Si or B that nothing takes up stays adsorbed, so its dose limits itself by assumption. Bare foreign adatoms that are under 1e-20 a site name no solid, unless the face also holds islands of them, or bare carbon chains.", "crowding": "A fragment's binding weakens as in DFT's layers of it, or of one with the same two or more atoms other than H, and steeply beyond the densest, which a small cell can make too sharp for a large ligand. Any other, and NH3, is raised by the layer's spreading pressure times its van der Waals footprint, and if it's volatile by at most its binding. Any attraction in DFT's layers is left out, unless single atoms gather into islands. A gas with a calculated vapour pressure counts as volatile above 1e-4 Pa, a sharp switch that can itself start or stop the growth. Only this cycle's own layers lend their curves, so another cycle on this face may crowd the same fragment differently. A molecule that may lie on top of the layer takes almost no room, so one that evaporates slowly can pile up past a layer. A metal complex's saddle is raised as its reactants are, and any other by the mean of its two sides. There are no hydrogen bonds between unlike species, so NH3 and H2O are hindered too much. In 5678 of our rev-vdW-DF2 calculations of a fragment or a saddle in a layer of another, made after this rule was chosen, the mean rise was 0.52 eV, and 0.80 eV by this rule, whose mean error was 0.50 eV (77% of the rises' mean size). 40% of those layers were of O, CO, Cl or F, and 75% on pure metals. A full layer can jam, since a step's products need their whole size in it, which can give a false lack of growth. Growth can be very sensitive to those sizes: making one residue 7% smaller cut one cycle's a hundredfold, and giving fragments that differ only in H their own sizes, in place of one, moved some onsets by over 200 K, in several functionals alike. The model also assumes that H crowds only H, that bare metal atoms crowd only each other, that a co-reactant's own O, N, halogen, Si, B, Al or Zn species crowd only each other (but for O beside a halide or oxide precursor), and that all the rest crowd each other. In DFT's layers those groups do crowd each other. The assumption stands in for a real layer's defects and for reactions on top of it, so the groups' amounts can add up to more than a real face holds. One further run has a single group. Where a layer was calculated in two cells, and its lone fragment binds more strongly in the wider one than in the narrower, that gain is left out, as is any smaller repulsion."}, "checks_against_measurements": ["This model missed our pass mark against published processes (70% of each outcome right, and temperatures within 50 K, better than guessing their median and 75% in order). So did an earlier version, whose cases guided its changes. It ran at its own doses, on flat faces, and is fitted to no case, but wasn't built blind to any. Growth counted, self-limited or not, at any temperature that the paper tried, unless one foreign solid stayed favoured. The figures are rev-vdW-DF2's. Its new cases are too few for a pass. Of 6 processes that grew the metal, it grew it in 3, but all of those are just old cases with one more dose. In 6 that grew an oxide or a nitride, it grew no metal, but nothing else either. For 7 precursors, its temperatures of decomposition were a mean 219 K from the published ones (42% of the absolute temperature; +162 K with its sign), or 120 K (23%; +40 K) if their carbon can become graphite, against 85 K for guessing their median. Many of the published ones are only upper bounds, and one is disputed. On the old cases, which are no test of the changes, it grew the metal in 19 of the 24 that did (RPBE in 4, and rev-vdW-DF2 in 2 if every adsorbate crowds every other), and wrongly in 3 of the 11 that didn't. It was off by 78 K (16%; +58 K) in 18 lowest reported temperatures of growth, against 47 K for guessing, and by 267 K (50%; +255 K) in 8 of decomposition, or 126 K (24%; +37 K) with graphite, against 86 K. Temperatures outside 50 to 650 °C count as those ends, and without graphite 9 of the 15 precursors didn't decompose below 650 °C. Most of the processes that grew the metal burn the ligands of Ru, Rh or Ir, and none confirms the model's growth from a chloride, or of a silicide or an aluminide.", "The model also missed our pass mark on published processes for Co, Cu, Ni, Pt, W and four nitrides, with no silicide or aluminide among them. They were listed beforehand, but the model was then changed after runs on closely related cycles, and a few weren't calculated. In rev-vdW-DF2 it grew the metal in 13 of 15 that did (7 if every adsorbate crowds every other, and 4 in RPBE), though two of those were only a Cu precursor's own decomposition. The count stayed at 13 until more of nitrogen's steps were added, which made it 14, but that came after these results had been seen, so the gain is no test. It grew the metal in just 2 of 12 more that had been set aside as poorer tests. It grew a conducting nitride in 2 of 10 that did, and only from 450 °C. Of 28 that gave an oxide, another nitride or nothing, it wrongly grew the conductor in 11 (4 with that crowding), and nothing in 14. With O₂ or O₃ as the only co-reactant, all 12 processes of Co, Cu, Ni and W really gave oxides, but it gave the metal in 7. It was off by a mean 122 K (23% of the absolute temperature; +89 K with its sign) in 11 lowest reported temperatures of growth, most of all on the nitrides, against 79 K for guessing their median. In 11 temperatures of decomposition, many only bounds and none on Cu or Ni, it was off by 264 K (51%; +264 K), or 135 K (26%; +84 K) with graphite, against 66 K. Those figures count as 650 °C the 2 that didn't grow below that, and the 7 that didn't decompose (1 with graphite).", "Against the tabulated enthalpies of 26 whole reactions of 12 precursors (halides, carbonyls and RuO₄), for each molecule of precursor, the mean absolute error was 1.57 eV (47% of the mean size) in rev-vdW-DF2, 1.59 (47%) in r²SCAN+rVV10, 1.94 (57%) in optB88-vdW and 1.76 (52%) in RPBE. Every one was too far uphill in every method, so the methods' spread doesn't show this error. VASP repeated three of them in all but RPBE, and was a further 0.05 to 0.36 eV uphill (2% to 13% of the error). In rev-vdW-DF2, 93 differences between them of over 0.3 eV (5.1 on average) were 15% off, and 95% had the right sign. So rev-vdW-DF2 missed our pass mark (0.5 eV and 15%). For 3 that burn two precursors' ligands, the mean absolute error was 5.53 eV (8.9% of the mean size) in rev-vdW-DF2, 4.46 (7.1%) in r²SCAN+rVV10, 5.67 (9.1%) in optB88-vdW and 4.88 (7.8%) in RPBE. So rev-vdW-DF2 missed our pass mark (the same).", "Against 15 barriers of small molecules on Ru, Rh, Ir and NiAl, derived from measurements (three are those of functionals that match molecular beams, one of them RPBE), the mean absolute error was 0.41 eV (46% of the mean size) in rev-vdW-DF2, 0.50 (55%) in r²SCAN+rVV10, 0.35 (39%) in optB88-vdW and 0.16 (18%) in RPBE. On average rev-vdW-DF2 put the 7 from the gas 0.56 eV (77%) too low, the 5 splittings on the surface 0.29 eV (31%) too low and the 3 recombinations 0.28 eV (22%) too high. In rev-vdW-DF2, 29 differences between them of over 0.2 eV (0.87 on average) were 58% off, and 86% had the right sign. So rev-vdW-DF2 missed our pass mark (0.2 eV and 25%, with differences under 50% off and 85% right in sign). RPBE met it. Trends between faces are barely tested. No measured case had a halogen, a precursor or a large ligand, or was on Mo or a silicide.", "Against 9 binding energies of H, O and small molecules on Ru, Rh and Ir, derived from measurements, the mean absolute error was 0.33 eV (29% of the mean size) in rev-vdW-DF2, 0.49 (43%) in r²SCAN+rVV10, 0.33 (29%) in optB88-vdW and 0.29 (25%) in RPBE. In rev-vdW-DF2, all of them were too strong. RPBE's error is mostly that of NH₃ and two alkanes, which it binds too weakly or not at all. In rev-vdW-DF2, 7 differences between them of over 0.2 eV (0.61 on average) were 25% off, and 100% had the right sign. So rev-vdW-DF2 missed our pass mark (0.2 eV and 25%, with differences under 50% off and 85% right in sign). Trends between faces are barely tested. No measured case had a halogen, a precursor or a large ligand, or was on Mo or a compound."], "this_network": {"fragments": 82, "steps": {"with a saddle": 95, "with no saddle on their lowest proposed path": 2, "with an estimated top": 2, "dropped, since a fragment of theirs falls apart by itself": 1}, "layers": 13}, "how_steps_are_given": "Each functional's list is the reaction energy and the barrier (electronic, in eV), and log10 of the rate constant per second at 200, 300 and 400 °C. All are for the bare face, and count from reactants that lie apart, so crowding changes them. A rate is the constant times each reactant's coverage, and a landing's is for one site at its dose's pressure. The bonds and the prefactor are rev-vdW-DF2's, and the prefactor goes with the electronic barrier at 300 °C. The lists of fastest steps rank only scissions, chosen transfers and desorption, and not additions or most other reverse steps, which may be faster.", "cycle": {"simulation": "rev-vdW-DF2's at 275 °C", "outcome": "self-limited growth, off the film's composition", "its last cycle's balance for each Mo atom, to two figures, without traces but with side reactions, which an endless supply of gas can make huge": "Mo(C6H6)2(g) + 0.56 SiCl4(g) + 1.1 H2(g) → 0.16 Mo5Si3(s) + 0.071 Mo3Si(s) + 2 C6H6(g) + 2.2 HCl(g)", "route": "One closed route along that cycle's net flows, for one unit of Mo5Si3. Others run beside it, so its net reaction needn't be the balance.", "net": {"reaction": "5 Mo(C6H6)2(g) + 3 SiCl4(g) + 6 H2(g) → Mo5Si3(s) + 10 C6H6(g) + 12 HCl(g)", "electronic energy, and free energy at 200, 300 and 400 °C with each gas at 1 bar, in eV": {"rev-vdW-DF2": [-1.55, -7.75, -9.05, -10.33], "r²SCAN+rVV10": [-1.14, -7.34, -8.64, -9.93], "optB88-vdW": [-1.1, -7.3, -8.6, -9.88], "RPBE": [-3.98, -10.18, -11.48, -12.77]}, "agreement": "The functionals agree on the sign at 300 °C, where they differ by up to 2.88 eV, or 31% of its mean size.", "by_other_methods": {"about": "Enthalpy at 298 K, partly from measurement. The gases and the solid's free atoms are in each method, in Gaussians, with rev-vdW-DF2's vibrations. The atoms condense by their elements' measured enthalpies of sublimation (CRC Handbook, 2000), and a compound forms from its elements in rev-vdW-DF2. It has no spin–orbit coupling, whose lowering of a heavy atom would put deposition further downhill. No rate or simulation uses it. Against the tabulated enthalpies of 12 reductions of gaseous halides and oxides by H₂, the mean absolute error was 0.46 eV (20% of the mean size) in ωB97M-V, 0.55 (23%) in ωB97M(2) and 0.35 (15%) in CCSD(T). So ωB97M-V missed our pass mark (0.5 eV and 15%). On the 26 reactions by which the slabs' methods were checked, the mean absolute error was 0.72 eV (21% of the mean size) in ωB97M-V, 0.85 (25%) in ωB97M(2) and 0.32 (9.4%) in CCSD(T). On the 3 that burn ligands, the mean absolute error was 1.68 eV (2.7% of the mean size) in ωB97M-V, 1.68 (2.7%) in ωB97M(2) and 0.32 (2.1%) in CCSD(T) (on the 1 that gave a value). No scored case had Rh or Ir.", "enthalpy_at_25_°C_eV": {"CCSD(T)": -2.69, "ωB97M-V": -4.71, "ωB97M(2)": -0.62}}}, "doses": [{"dose": "Mo(C6H6)2", "sum": "5/4 Mo5Si3(s) + 5 Mo(C6H6)2(g) → 15/4 Mo3Si(s) + 10 cyclo[CCCHCHCHCH]* + 10 H2(g)", "steps": [{"step": "Mo(C6H6)2(g) → Mo(C6H6)2*", "times": "5", "rev-vdW-DF2": [-0.92, 0.0, 3.7, 3.7, 3.6], "r²SCAN+rVV10": [-0.98, 0.0, 3.7, 3.7, 3.6], "optB88-vdW": [-0.99, 0.0, 3.7, 3.7, 3.6], "RPBE": [0.3, 0.3, -3.5, -2.7, -2.1]}, {"step": "Mo(C6H6)2* → Mo(cyclo[CCHCHCHCHCH])(C6H6)* + H*", "times": "5", "rev-vdW-DF2": [-1.82, 0.39, 9.9, 10.4, 10.7], "r²SCAN+rVV10": [-1.85, 0.45, 9.3, 9.9, 10.3], "optB88-vdW": [-1.84, 0.45, 9.4, 9.9, 10.3], "RPBE": [-1.15, 0.61, 7.6, 8.5, 9.1], "bonds_at_the_saddle": "C–H 1.61 Å", "log10_prefactor": 13.8}, {"step": "Mo(cyclo[CCHCHCHCHCH])(C6H6)* → Mo(C6H6)* + cyclo[CCHCHCHCHCH]*", "times": "5", "rev-vdW-DF2": [0.03, 0.77, 4.7, 6.1, 7.2], "r²SCAN+rVV10": [-0.02, 0.81, 4.3, 5.8, 6.9], "optB88-vdW": [0.16, 0.73, 5.2, 6.5, 7.5], "RPBE": [0.25, 0.69, 5.6, 6.9, 7.8], "bonds_at_the_saddle": "Mo–C 2.99 Å", "log10_prefactor": 13.0}, {"step": "Mo(C6H6)* → Mo(cyclo[CCHCHCHCHCH])* + H*", "times": "5", "rev-vdW-DF2": [0.5, 1.02, 2.9, 4.5, 5.7], "r²SCAN+rVV10": [0.57, 1.11, 2.0, 3.8, 5.0], "optB88-vdW": [0.53, 1.13, 1.7, 3.5, 4.9], "RPBE": [0.75, 1.29, 0.0, 2.2, 3.7], "bonds_at_the_saddle": "C–H 1.71 Å", "log10_prefactor": 13.5}, {"step": "Mo(cyclo[CCHCHCHCHCH])* → Mo* + cyclo[CCHCHCHCHCH]*", "times": "5", "note": "Its top is the highest of several saddles.", "rev-vdW-DF2": [1.34, 1.42, -1.6, 0.9, 2.7], "r²SCAN+rVV10": [1.48, 1.59, -3.4, -0.6, 1.4], "optB88-vdW": [1.34, 1.44, -1.7, 0.8, 2.6], "RPBE": [1.63, 1.81, -5.7, -2.5, -0.2], "bonds_at_the_saddle": "Mo–C 3.11 Å", "log10_prefactor": 13.4}, {"step": "cyclo[CCHCHCHCHCH]* → cyclo[CCCHCHCHCH]* + H*", "times": "10", "rev-vdW-DF2": [-0.2, 0.34, 10.5, 11.0, 11.4], "r²SCAN+rVV10": [-0.21, 0.36, 10.3, 10.8, 11.2], "optB88-vdW": [-0.32, 0.33, 10.7, 11.2, 11.5], "RPBE": [-0.47, 0.26, 11.4, 11.7, 12.0], "bonds_at_the_saddle": "C–H 1.66 Å", "log10_prefactor": 14.0}, {"step": "2 H* → H2*", "times": "10", "rev-vdW-DF2": [-0.14, 0.15, 11.0, 11.3, 11.5], "r²SCAN+rVV10": [-0.21, 0.1, 11.5, 11.7, 11.8], "optB88-vdW": [-0.1, 0.22, 10.3, 10.7, 11.0], "RPBE": [-0.2, 0.11, 11.4, 11.6, 11.8], "bonds_at_the_saddle": "H–H 1.38 Å", "log10_prefactor": 12.6}, {"step": "H2* → H2(g)", "times": "10", "rev-vdW-DF2": [0.61, 0.61, 8.6, 9.6, 10.3], "r²SCAN+rVV10": [0.69, 0.69, 7.7, 8.9, 9.7], "optB88-vdW": [0.55, 0.55, 9.3, 10.1, 10.7], "RPBE": [0.38, 0.38, 11.1, 11.6, 12.0], "log10_prefactor": 15.0}, {"step": "Mo* → Mo(s)", "times": "5", "reaction_energy_eV": {"rev-vdW-DF2": -1.89, "r²SCAN+rVV10": -2.04, "optB88-vdW": -1.8, "RPBE": -1.8}}, {"step": "3/4 Mo5Si3(s) → 5/4 Mo3Si(s) + Si*", "times": "3", "reaction_energy_eV": {"rev-vdW-DF2": 0.4, "r²SCAN+rVV10": 0.45, "optB88-vdW": 0.32, "RPBE": 0.5}}, {"step": "5/3 Mo(s) + Si* → 1/3 Mo5Si3(s)", "times": "3", "reaction_energy_eV": {"rev-vdW-DF2": -0.68, "r²SCAN+rVV10": -0.79, "optB88-vdW": -0.56, "RPBE": -0.77}}]}, {"dose": "SiCl4", "sum": "15/4 Mo3Si(s) + 3 SiCl4(g) → 9/4 Mo5Si3(s) + 12 Cl*", "steps": [{"step": "SiCl4(g) → SiCl4*", "times": "3", "rev-vdW-DF2": [-1.82, 0.0, 4.8, 4.8, 4.7], "r²SCAN+rVV10": [-1.62, 0.0, 4.8, 4.8, 4.7], "optB88-vdW": [-1.85, 0.0, 4.8, 4.8, 4.7], "RPBE": [-0.37, 0.0, 4.8, 4.8, 4.6]}, {"step": "SiCl4* → SiCl3* + Cl*", "times": "3", "rev-vdW-DF2": [-0.46, 0.29, 9.4, 9.9, 10.3], "r²SCAN+rVV10": [-0.47, 0.25, 9.8, 10.3, 10.6], "optB88-vdW": [-0.45, 0.28, 9.5, 10.0, 10.4], "RPBE": [-0.51, 0.25, 9.8, 10.3, 10.6], "bonds_at_the_saddle": "Si–Cl 4.05 Å", "log10_prefactor": 12.5}, {"step": "SiCl3* → SiCl2* + Cl*", "times": "3", "rev-vdW-DF2": [-0.19, 0.05, 12.5, 12.6, 12.7], "r²SCAN+rVV10": [-0.36, 0.0, 13.0, 13.0, 13.0], "optB88-vdW": [-0.2, 0.01, 12.9, 12.9, 13.0], "RPBE": [-0.32, 0.0, 13.0, 13.1, 13.1], "bonds_at_the_saddle": "Si–Cl 2.83 Å", "log10_prefactor": 13.0}, {"step": "SiCl2* → SiCl* + Cl*", "times": "3", "rev-vdW-DF2": [-0.3, 0.13, 11.4, 11.7, 11.8], "r²SCAN+rVV10": [-0.27, 0.17, 11.0, 11.3, 11.5], "optB88-vdW": [-0.32, 0.12, 11.5, 11.7, 11.9], "RPBE": [-0.35, 0.15, 11.2, 11.5, 11.7], "bonds_at_the_saddle": "Cl–Si 2.73 Å", "log10_prefactor": 12.8}, {"step": "SiCl* → Cl* + Si*", "times": "3", "rev-vdW-DF2": [-0.42, 0.04, 11.9, 12.0, 12.0], "r²SCAN+rVV10": [-0.35, 0.18, 10.4, 10.7, 11.0], "optB88-vdW": [-0.45, 0.02, 12.1, 12.1, 12.2], "RPBE": [-0.19, 0.29, 9.3, 9.8, 10.2], "bonds_at_the_saddle": "Si–Cl 2.66 Å", "log10_prefactor": 12.3}, {"step": "5/4 Mo3Si(s) + Si* → 3/4 Mo5Si3(s)", "times": "3", "reaction_energy_eV": {"rev-vdW-DF2": -0.4, "r²SCAN+rVV10": -0.45, "optB88-vdW": -0.32, "RPBE": -0.5}}]}, {"dose": "H2", "sum": "10 cyclo[CCCHCHCHCH]* + 16 H2(g) + 12 Cl* → 10 C6H6(g) + 12 HCl(g)", "steps": [{"step": "H2(g) → H2*", "times": "16", "rev-vdW-DF2": [-0.61, 0.0, 5.8, 5.7, 5.7], "r²SCAN+rVV10": [-0.69, 0.0, 5.8, 5.7, 5.7], "optB88-vdW": [-0.55, 0.0, 5.8, 5.7, 5.7], "RPBE": [-0.38, 0.0, 5.8, 5.7, 5.7]}, {"step": "H2* → 2 H*", "times": "16", "rev-vdW-DF2": [0.14, 0.29, 10.7, 11.1, 11.4], "r²SCAN+rVV10": [0.21, 0.31, 10.4, 10.9, 11.2], "optB88-vdW": [0.1, 0.32, 10.4, 10.8, 11.2], "RPBE": [0.2, 0.31, 10.5, 10.9, 11.2], "bonds_at_the_saddle": "H–H 1.38 Å", "log10_prefactor": 13.6}, {"step": "cyclo[CCCHCHCHCH]* + H* → cyclo[CCHCHCHCHCH]*", "times": "10", "rev-vdW-DF2": [0.2, 0.54, 6.9, 7.9, 8.6], "r²SCAN+rVV10": [0.21, 0.57, 6.6, 7.6, 8.4], "optB88-vdW": [0.32, 0.64, 5.8, 7.0, 7.8], "RPBE": [0.47, 0.73, 4.8, 6.2, 7.1], "bonds_at_the_saddle": "C–H 1.66 Å", "log10_prefactor": 12.6}, {"step": "cyclo[CCHCHCHCHCH]* + H* → C6H6*", "times": "10", "rev-vdW-DF2": [-0.12, 0.6, 5.9, 7.1, 7.9], "r²SCAN+rVV10": [-0.13, 0.68, 5.1, 6.4, 7.3], "optB88-vdW": [-0.31, 0.61, 5.8, 7.0, 7.8], "RPBE": [-0.61, 0.61, 5.8, 7.0, 7.8], "bonds_at_the_saddle": "C–H 1.78 Å", "log10_prefactor": 12.4}, {"step": "C6H6* → C6H6(g)", "times": "10", "rev-vdW-DF2": [0.77, 0.77, 7.8, 9.1, 9.9], "r²SCAN+rVV10": [0.81, 0.81, 7.4, 8.7, 9.6], "optB88-vdW": [0.82, 0.82, 7.3, 8.6, 9.6], "RPBE": [-0.3, 0.0, 13.0, 13.1, 13.1], "log10_prefactor": 15.9}, {"step": "Cl* + H* → HCl*", "times": "12", "rev-vdW-DF2": [1.17, 1.21, 0.2, 2.5, 4.1], "r²SCAN+rVV10": [1.17, 1.2, 0.2, 2.5, 4.1], "optB88-vdW": [1.23, 1.27, -0.5, 1.9, 3.6], "RPBE": [1.1, 1.12, 1.0, 3.2, 4.7], "bonds_at_the_saddle": "Cl–H 1.34 Å", "log10_prefactor": 13.1}, {"step": "HCl* → HCl(g)", "times": "12", "rev-vdW-DF2": [0.51, 0.51, 9.6, 10.4, 10.9], "r²SCAN+rVV10": [0.55, 0.55, 9.1, 10.0, 10.6], "optB88-vdW": [0.51, 0.51, 9.5, 10.3, 10.9], "RPBE": [0.04, 0.04, 13.0, 13.1, 13.1], "log10_prefactor": 14.9}]}]}, "competing_reactions": {"fastest_steps_of_each_reactant_and_ligand": {"Mo(C6H6)2*": [{"step": "Mo(C6H6)2* → Mo(cyclo[CCHCHCHCHCH])(C6H6)* + H*", "values": "as above"}, {"step": "Mo(C6H6)2* → Mo(C6H6)2(g)", "rev-vdW-DF2": [0.92, 0.92, 7.2, 8.7, 9.7], "r²SCAN+rVV10": [0.98, 0.98, 6.6, 8.2, 9.3], "optB88-vdW": [0.99, 0.99, 6.4, 8.1, 9.2], "RPBE": [-0.3, 0.0, 13.0, 13.1, 13.1], "log10_prefactor": 16.8}, {"step": "Mo(C6H6)2* → Mo(C6H6)* + C6H6*", "note": "Its top is the highest of several saddles.", "rev-vdW-DF2": [-1.92, 1.25, 0.1, 2.2, 3.8], "r²SCAN+rVV10": [-2.0, 1.39, -1.3, 1.1, 2.7], "optB88-vdW": [-1.98, 1.3, -0.5, 1.8, 3.4], "RPBE": [-1.5, 1.9, -6.8, -3.5, -1.1], "bonds_at_the_saddle": "Mo–C 2.33 Å", "log10_prefactor": 13.3}], "SiCl4*": [{"step": "SiCl4* → SiCl3* + Cl*", "values": "as above"}, {"step": "SiCl4* → SiCl4(g)", "rev-vdW-DF2": [1.82, 1.82, -3.1, 0.2, 2.4], "r²SCAN+rVV10": [1.62, 1.62, -0.9, 1.9, 3.9], "optB88-vdW": [1.85, 1.85, -3.3, -0.1, 2.2], "RPBE": [0.37, 0.37, 12.5, 13.0, 13.1], "log10_prefactor": 16.2}], "H2*": [{"step": "H2* → 2 H*", "values": "as above"}, {"step": "H2* → H2(g)", "values": "as above"}], "C6H6*": [{"step": "C6H6* → C6H6(g)", "values": "as above"}, {"step": "C6H6* → cyclo[CCHCHCHCHCH]* + H*", "rev-vdW-DF2": [0.12, 0.72, 6.0, 7.0, 7.6], "r²SCAN+rVV10": [0.13, 0.8, 5.1, 6.2, 7.0], "optB88-vdW": [0.31, 0.92, 3.9, 5.2, 6.2], "RPBE": [0.61, 1.22, 0.7, 2.6, 3.9], "bonds_at_the_saddle": "C–H 1.78 Å", "log10_prefactor": 13.3}]}, "the_precursor_alone": {"about": "One dose and purge of the precursor on the clean face at 400 °C, in rev-vdW-DF2's simulation.", "gases_given_off_less_taken_up_per_nm2": {"H2(g)": 4.9, "Mo(C6H6)2(g)": -1.9}, "left_on_each_nm2": {"CCHCHCCHC*": 2.1, "cyclo[CCCHCHCHCH]*": 1.7, "Si*": 0.87}, "one_of_its_routes": "3/7 MoSi2(s) + Mo(C6H6)2(g) → 2/7 Mo5Si3(s) + 2 cyclo[CCCHCHCHCH]* + 2 H2(g)", "steps": [{"step": "Mo(C6H6)2(g) → Mo(C6H6)2*", "values": "as above"}, {"step": "Mo(C6H6)2* → Mo(cyclo[CCHCHCHCHCH])(C6H6)* + H*", "values": "as above"}, {"step": "Mo(cyclo[CCHCHCHCHCH])(C6H6)* → Mo(C6H6)* + cyclo[CCHCHCHCHCH]*", "values": "as above"}, {"step": "Mo(C6H6)* → Mo(cyclo[CCHCHCHCHCH])* + H*", "values": "as above"}, {"step": "Mo(cyclo[CCHCHCHCHCH])* → Mo* + cyclo[CCHCHCHCHCH]*", "values": "as above"}, {"step": "cyclo[CCHCHCHCHCH]* → cyclo[CCCHCHCHCH]* + H*", "times": "2", "values": "as above"}, {"step": "2 H* → H2*", "times": "2", "values": "as above"}, {"step": "H2* → H2(g)", "times": "2", "values": "as above"}, {"step": "Mo* → Mo(s)", "values": "as above"}, {"step": "5/7 MoSi2(s) → 1/7 Mo5Si3(s) + Si*", "times": "3/5", "reaction_energy_eV": {"rev-vdW-DF2": 0.23, "r²SCAN+rVV10": 0.28, "optB88-vdW": 0.11, "RPBE": 0.3}}, {"step": "5/3 Mo(s) + Si* → 1/3 Mo5Si3(s)", "times": "3/5", "values": "as above"}]}, "by_thermodynamics": {"about": "Each reactant's most favourable overall reaction by itself or with the film, whatever its rate, among the calculated solids and this network's gases, by rev-vdW-DF2's free energy at 300 °C.", "Mo(C6H6)2": {"reaction": "8/3 MoSi2(s) + Mo(C6H6)2(g) → 11/3 MoC(s) + 16/3 SiC(s) + 3 CH4(g)", "electronic energy, and free energy at 200, 300 and 400 °C with each gas at 1 bar, in eV": {"rev-vdW-DF2": [-5.93, -7.23, -7.42, -7.61], "r²SCAN+rVV10": [-6.38, -7.68, -7.87, -8.06], "optB88-vdW": [-6.71, -8.01, -8.2, -8.39], "RPBE": [-3.21, -4.51, -4.71, -4.9]}, "agreement": "The functionals agree on the sign at 300 °C, where they differ by up to 3.49 eV, or 50% of its mean size."}, "SiCl4": "none", "H2": "none"}, "decomposition_in_the_gas": {"method": "Single points in Gaussian bases in our DFT code, on PBE0-D3(BJ) structures, for the single steps that a search with the learned potential OrbMol-v2 found likeliest. Saddles have transition-state theory's rates, and bonds that break without one a ceiling, from rejoining at every collision. The rates are for 10 Pa of the vapour in 100 Pa of N2, and are forward ones alone, so less is lost where the products rejoin. Surfaces, chains and routes of several steps aren't counted, and can be far faster. Against 5 measured rates of silanes' and aluminium alkyls' eliminations at high pressure, the rates were off by a mean factor of 18.1 in ωB97M-V, 19.8 in PBE0-D3(BJ) and 86.0 in r²SCAN-D4. As free-energy barriers, in ωB97M-V, 8 differences between them of over 0.2 eV (0.68 on average) were 29% off, and 100% had the right sign. So ωB97M-V missed our pass mark (tenfold, with differences under 50% off and 85% right in sign). No transition metal's rate was checked, nor the slowing at low pressure. These rates aren't in the simulation.", "Mo(C6H6)2": {"fastest_at_400_°C": "Mo(C6H6)2 → Mo(C6H6) + C6H6", "doubts": ["Some of these results are doubtful; see the notes after them."], "log10 of a ceiling on the calculated channels' forward rate per second at 200, 300 and 400 °C": {"ωB97M-V": [-17.1, -10.8, -6.5], "PBE0-D3(BJ)": [-18.5, -12.0, -7.5], "r²SCAN-D4": [-19.0, -12.4, -7.8], "ωB97M(2)": [-22.4, -15.2, -10.2], "CCSD(T)": [-21.3, -14.3, -9.4]}, "notes_on_the_results": {"doubts": ["ωB97M-V's energy of Mo(C6H6)2 → Mo(C6H6) + C6H6 is 38 kJ/mol below CCSD(T)'s 370 (both electronic), so the main value is unsure."]}}, "SiCl4": {"fastest_at_400_°C": "SiCl4 → SiCl3 + Cl", "log10 of a ceiling on the calculated channels' forward rate per second at 200, 300 and 400 °C": {"ωB97M-V": [-33.7, -25.2, -19.3], "PBE0-D3(BJ)": [-31.8, -23.6, -18.0], "r²SCAN-D4": [-31.6, -23.5, -17.9], "ωB97M(2)": [-33.3, -24.9, -19.1], "CCSD(T)": [-32.7, -24.4, -18.6]}}, "H2": {"fastest_at_400_°C": "H2 → 2 H", "log10 of a ceiling on the calculated channels' forward rate per second at 200, 300 and 400 °C": {"ωB97M-V": [-39.8, -31.6, -25.8], "PBE0-D3(BJ)": [-38.0, -30.1, -24.5], "r²SCAN-D4": [-39.4, -31.3, -25.6], "ωB97M(2)": [-39.8, -31.6, -25.8], "CCSD(T)": [-40.2, -31.9, -26.1]}}}}, "simulated_growth": {"about": "Simulated every 25 °C. Growth is the metal's atoms a nm² in the last cycle, and counts from 0.15. It's unlimited, as in chemical vapour deposition, if it's over 30 or if a dose of the precursor by itself still deposits over a quarter as much after 200 to 1,900 s of it, on the shared steps, which lack any traps or routes that this cycle's add. That deposit may then still be changing, by tenfold or more. What one reactant deposits otherwise is named at about that share, and etching is a net loss of the metal. Such rates assume an endless supply of gas. Self-limited growth needn't be saturated, since the cycle may clear the residues that stop a reactant by itself. A window is where growth is self-limited, the metal's share of the deposit is within 9 at.% of the film's, the precursor doesn't go on depositing with its residues, and no foreign solid is named. One is named only if it's favoured at the end of every dose (in unlimited growth, of the precursor's), among the elements and the incomplete set of compounds, nearly all binary, that were calculated. The face also has to hold over one atom a nm² of each of its foreign elements, even if only in whole ligands, so a solid may be favoured within a window too. Of several, the one that gains most for each of its atoms is named, though another may be more stable. All four functionals put every checked deposition from a halide, a carbonyl or RuO4 too far uphill, by about half of its enthalpy's mean size, so a lack of growth, or etching, may be false even where they agree.", "doubt": "The precursor's carbon has no sink in the model's main runs, so any that stays shuts the face, and limits the growth by assumption. A lack of deposition by the precursor alone, or a window's upper end, is therefore no sign that it's stable. In the other limit, if its carbon can also become graphite with no barrier, which may be too easy, the precursor alone first goes on depositing at 475 °C in rev-vdW-DF2. Only bare C atoms and chains become graphite, so any other fragments can jam the face, and delay that by over 100 K. Up to 400 °C the film is etched as MoCl4 in only some functionals (400 °C in RPBE), so that may be their error.", "rev-vdW-DF2": {"outcomes": {"50 to 150 °C": "no growth of MoSi2", "175 to 200 °C": "self-limited growth, off the film's composition", "225 °C": "self-limited growth, off the film's composition, with solid Mo2C favoured", "250 to 300 °C": "self-limited growth, off the film's composition", "325 °C": "self-limited growth, off the film's composition, with solid MoC favoured", "350 °C": "self-limited growth, off the film's composition, with solid C favoured", "375 to 475 °C": "no growth of MoSi2, with solid C favoured", "500 to 525 °C": "etching, with solid C favoured", "550 to 650 °C": "etching, with solid C favoured; a dose converts or removes nearly all of the main solid within reach, so the amounts may depend on that assumed depth"}, "°C": [100, 150, 200, 250, 300, 350, 400], "Mo in a cycle": [0, 0.037, 0.85, 1.7, 1.7, 0.78, 0], "Si in a cycle": [0, 0.074, 0.26, 0.68, 1.0, 0.46, 0], "Mo from the precursor alone, with no sink for its carbon": [0, 0.0055, 0, 0, 0, 0, 0], "Mo from the precursor alone, if its residues can form solids, and its carbon graphite, with no barrier": [0, 0.0055, 0, 0, 0, 0, 0], "still_changing_in_the_last_cycle": "75 °C", "C left in broken ligands by its first dose": [18, 20, 20, 22, 23, 23, 23], "at_150_°C_where_the_cycles_give_no_growth": {"left_on_each_nm2": {"Si*": 4.2, "Mo(cyclo[CCHCHCHCHCH])*": 2.5, "Cl*": 2.2, "SiCl*": 1.1}, "most_limiting_step": "Mo(cyclo[CCHCHCHCHCH])* → Mo* + cyclo[CCHCHCHCHCH]*, in the dose and purge of SiCl4. Its barrier on the bare face is 1.42 eV. Made ten times faster both ways, it raises the growth a few cycles later from 0.037 to 0.26, the most of 14 tried that pile up no residue. Over the last 20 of 200 more cycles the mean growth is 0.25 with that haste, and 0.037 without. It makes a bare adatom, which real growth may not need."}}, "r²SCAN+rVV10": {"outcomes": {"50 to 200 °C": "no growth of MoSi2", "225 °C": "self-limited growth", "250 to 375 °C": "self-limited growth, off the film's composition", "400 °C": "self-limited growth, with solid C favoured", "425 to 575 °C": "no growth of MoSi2, with solid C favoured", "600 to 625 °C": "etching, with solid C favoured", "650 °C": "etching, with solid C favoured; a dose converts or removes nearly all of the main solid within reach, so the amounts may depend on that assumed depth"}, "°C": [100, 150, 200, 250, 300, 350, 400], "Mo in a cycle": [0, 0, 0.03, 0.53, 1.4, 1.4, 0.36], "Si in a cycle": [0, 0, 0.06, 0.26, 0.61, 0.81, 0.66], "Mo from the precursor alone, with no sink for its carbon": [0, 0, 0, 0.011, 0, 0, 0], "Mo from the precursor alone, if its residues can form solids, and its carbon graphite, with no barrier": [0, 0, 0, 0.011, 0, 0, 0], "still_changing_in_the_last_cycle": "400 °C", "C left in broken ligands by its first dose": [13, 18, 20, 20, 21, 23, 23], "at_200_°C_where_the_cycles_give_no_growth": {"left_on_each_nm2": {"Si*": 9.3, "Mo(cyclo[CCHCHCHCHCH])*": 2.4, "SiCl*": 1.5, "cyclo[CCCHCHCHCH]*": 0.23}, "most_limiting_step": "Mo(cyclo[CCHCHCHCHCH])* → Mo* + cyclo[CCHCHCHCHCH]*, in the dose and purge of SiCl4. Its barrier on the bare face is 1.59 eV. Made ten times faster both ways, it raises the growth a few cycles later from 0.03 to 0.2, the most of 16 tried that pile up no residue. Over the last 20 of 200 more cycles the mean growth is 0.17 with that haste, and 0.03 without. It makes a bare adatom, which real growth may not need."}}, "optB88-vdW": {"outcomes": {"50 to 175 °C": "no growth of MoSi2", "200 to 225 °C": "no growth of MoSi2, with solid SiC favoured", "250 °C": "self-limited growth, with solid SiC favoured", "275 °C": "self-limited growth", "300 °C": "self-limited growth, off the film's composition", "325 °C": "self-limited growth, off the film's composition, with solid MoC favoured", "350 to 450 °C": "no growth of MoSi2, with solid C favoured", "475 °C": "etching, with solid C favoured", "500 to 650 °C": "etching, with solid C favoured; a dose converts or removes nearly all of the main solid within reach, so the amounts may depend on that assumed depth"}, "°C": [100, 150, 200, 250, 300, 350, 400], "Mo in a cycle": [0, 0.011, 0.07, 0.23, 0.57, 0, 0], "Si in a cycle": [-0.076, 0.022, 0.14, 0.45, 0.35, 0, 0], "Mo from the precursor alone, with no sink for its carbon": [0, 0, 0.0072, 0, 0, 0, 0], "Mo from the precursor alone, if its residues can form solids, and its carbon graphite, with no barrier": [0, 0, 0.0072, 0, 0, 0, 0], "still_changing_in_the_last_cycle": "350 °C", "where_the_film_loses_almost_only_Si,_which_can't_last": "75 to 125 °C", "earlier_cycles_that_did_grow_where_the_last_doesn't,_if_ten_or_more": {"350 °C": 32}, "C left in broken ligands by its first dose": [13, 20, 20, 21, 23, 23, 23], "at_225_°C_where_the_cycles_give_no_growth": {"left_on_each_nm2": {"cyclo[CCCHCHCHCH]*": 3.5, "Cl*": 3.0, "Si*": 0.86, "MoCl4*": 0.19}, "most_limiting_step": "cyclo[CCHCHCHCHCH]* + H* → C6H6*, in the dose and purge of H2. Its barrier on the bare face is 0.61 eV. Made ten times faster both ways, it raises the growth a few cycles later from 0.13 to 0.88, the most of 14 tried that pile up no residue. Over the last 20 of 200 more cycles the mean growth is 0.89 with that haste, and 0.13 without."}}, "RPBE": {"outcomes": {"50 to 375 °C": "no growth of MoSi2", "400 °C": "etching", "425 to 650 °C": "etching; a dose converts or removes nearly all of the main solid within reach, so the amounts may depend on that assumed depth"}, "°C": [100, 150, 200, 250, 300, 350, 400], "Mo in a cycle": [0, 0, 0, 0, 0, 0, -0.61], "Si in a cycle": [-0.1, -0.089, 0, 0, 0, 0, -1.2], "Mo from the precursor alone, with no sink for its carbon": [0, 0, 0, 0, 0, 0, 0], "Mo from the precursor alone, if its residues can form solids, and its carbon graphite, with no barrier": [0, 0, 0, 0, 0, 0, 0], "where_the_film_loses_almost_only_Si,_which_can't_last": "50 to 175 °C", "C left in broken ligands by its first dose": [0, 0, 0, 0, 0, 0, 0], "at_375_°C_where_the_cycles_give_no_growth": {"left_on_each_nm2": {}}}, "rev-vdW-DF2, if every adsorbate crowds every other": {"50 to 150 °C": "no growth of MoSi2", "175 °C": "no growth of MoSi2, with solid Mo2C favoured", "200 to 250 °C": "self-limited growth, off the film's composition, with solid Mo2C favoured", "275 °C": "self-limited growth, off the film's composition", "300 to 325 °C": "self-limited growth, off the film's composition, with solid Mo2C favoured", "350 °C": "self-limited growth, off the film's composition, with solid MoC favoured", "375 to 550 °C": "no growth of MoSi2, with solid C favoured", "575 to 600 °C": "self-limited growth, off the film's composition, with solid C favoured", "625 to 650 °C": "self-limited growth, off the film's composition, with solid MoC favoured"}, "rev-vdW-DF2, if a metal atom can join or leave the film with one halogen, as at a kink": {"50 to 150 °C": "no growth of MoSi2", "175 to 200 °C": "self-limited growth, off the film's composition", "225 °C": "self-limited growth, off the film's composition, with solid Mo2C favoured", "250 to 325 °C": "self-limited growth, off the film's composition", "350 °C": "self-limited growth, off the film's composition, with solid C favoured", "375 °C": "no growth of MoSi2, with solid C favoured; a dose converts or removes nearly all of the main solid within reach, so the amounts may depend on that assumed depth", "400 to 450 °C": "no growth of MoSi2, with solid C favoured", "475 to 500 °C": "etching, with solid C favoured", "525 to 650 °C": "etching, with solid C favoured; a dose converts or removes nearly all of the main solid within reach, so the amounts may depend on that assumed depth"}}, "one_simulated_cycle": {"about": "Cycle 82 of rev-vdW-DF2's simulation at 275 °C, on each nm². Only the largest amounts are given.", "doses": [{"dose": "Mo(C6H6)2", "gases_given_off_less_taken_up": {"H2(g)": 3.6, "Mo(C6H6)2(g)": -1.8}, "left_after_its_purge": {"cyclo[CCCHCHCHCH]*": 3.6, "Cl*": 1.5, "CH*": 0.1}, "change_in_solids": {"Mo3Si(s)": 1.4, "Mo5Si3(s)": -0.45}}, {"dose": "SiCl4", "gases_given_off_less_taken_up": {"SiCl4(g)": -1.0, "SiHCl3(g)": 0.034, "HCl(g)": 0.013}, "left_after_its_purge": {"Cl*": 5.4, "cyclo[CCCHCHCHCH]*": 3.6, "C*": 0.088, "CH*": 0.05}, "change_in_solids": {"Mo3Si(s)": -1.2, "Mo5Si3(s)": 0.73}}, {"dose": "H2", "gases_given_off_less_taken_up": {"H2(g)": -5.6, "HCl(g)": 3.9, "C6H6(g)": 3.6, "CH4(g)": 0.017}, "left_after_its_purge": {"Cl*": 1.5, "C*": 0.086, "CH*": 0.061}, "change_in_solids": {}}]}, "simulated_window_up_to_400_°C": {"rev-vdW-DF2": "none", "r²SCAN+rVV10": "225 °C", "optB88-vdW": "275 °C", "RPBE": "none", "agreement": "The functionals disagree on whether there is one.", "rev-vdW-DF2, if every adsorbate crowds every other": "none", "rev-vdW-DF2, if a metal atom can join or leave the film with one halogen, as at a kink": "none", "what the precursor's own deposition leaves of each window if its carbon can also become graphite with no barrier": {"r²SCAN+rVV10": "225 °C", "optB88-vdW": "275 °C"}, "self-limited growth, without the window's other conditions": {"rev-vdW-DF2": "175 to 350 °C", "r²SCAN+rVV10": "225 to 400 °C", "optB88-vdW": "250 to 325 °C", "RPBE": "none"}}}